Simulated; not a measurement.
{"formula": "ZrGeTe3Se", "space_group": "Cmc2_1", "property": "band gap under pressure", "method": {"name": "r²SCAN+rVV10, from cells of slightly less and more volume with the shape and atoms relaxed, at 0 K", "program": "dft", "known_error": "In our tests of r²SCAN on nine mostly stiff crystals without moments, the gap's dE/d ln V was on average 1.0 eV from the measured one and its dE/dP 7 meV per GPa, though a soft crystal's error per GPa can be many times that."}, "notes": ["Its molecules, chains or layers are only weakly bound to one another, so the modulus, and any slope per GPa, is rough.", "The slopes leave out spin–orbit coupling, which can change them.", "The remaining notes are on the crystal's structure and ground state.", "Without spin–orbit coupling, a narrow gap in r²SCAN+rVV10 of a compound of Sb, Te, Hg or Tl can be too wide as well as too narrow."], "caution": "Some of these results are doubtful; see the notes after them.", "structure": {"cell": {"a": 3.947, "b": 16.001, "c": 11.022}, "sites": [["Zr", "4a", 0, 0.1534, 0], ["Ge", "4a", 0, 0.2734, 0.1912], ["Te", "4a", 0, 0.1165, 0.7265], ["Te", "4a", 0, 0.2179, 0.4217], ["Te", "4a", 0, 0.4021, 0.6856], ["Se", "4a", 0, 0.4663, 0.4735]], "relaxed_in": "r²SCAN+rVV10", "starting_structure": "a calculated one from the Open Quantum Materials Database"}, "values": {"gap_slope_with_pressure_meV_per_GPa": -67.3, "gap_slope_with_log_volume_eV": 1.59, "least_direct_gap_slope_with_log_volume_eV": null, "hydrostatic_bulk_modulus_GPa": 23.7}, "ground_state": {"method": "r²SCAN+rVV10", "program": "dft", "energy_above_hull_meV_per_atom": 37, "band_gap_eV": 0.64, "band_gap_with_spin_orbit_eV": 0.56, "magnetic_order": "none"}, "notes_on_the_results": {"notes": ["With 2% less and more volume (steps of 0.02 in ln V), and the shape and atoms relaxed, the pressure changes by +0.52 and −0.43 GPa, which is a bulk modulus of 23.7 GPa. Each 1% of volume changes a by 0.13%, b by 0.69% and c by 0.19%.", "The r²SCAN+rVV10 gap changes by −33 meV when squeezed and by +30 meV when stretched, so dE/d ln V is 1.59 eV and dE/dP is −67.3 meV per GPa.", "The least direct gap changes by −29 meV when squeezed and by +18 meV when stretched. Those make no single slope. The squeezed side alone gives a dE/d ln V of 1.45 eV and the stretched side 0.90, and neither counts as a result."]}, "run_times": {"this_property": ["r²SCAN+rVV10 relaxation in a fixed cell, 6 runs (12 atoms, 120 k-points): from 20 s (1 step) to 51 s (5 steps) on 16 vCPUs (Intel Xeon), summing to 3.5 min.", "r²SCAN+rVV10 single point with band energies, 3 runs (12 atoms, bands at 54 k-points): from 13 s (81 k-points) to 23 s (80 k-points) on 16 vCPUs (Intel Xeon), summing to 58 s.", "Together these used 71 vCPU-minutes."]}}